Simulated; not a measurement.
{"formula": "Sc2ZrSe", "space_group": "Cmcm", "property": "optical response and colour of a metal", "method": {"name": "r²SCAN", "program": "dft", "known_error": "In our tests on 21 metals, its reflectance near 633 nm missed the measured one by 4 percentage points in the median, but by 19 to 28 in copper, TiN and AuAl₂, and in an earlier test by 38 in VN."}, "notes": ["The spectrum is that of independent particles, without local fields or spin–orbit coupling. The free electrons' damping isn't calculated, but taken as 0.1 eV. The transitions between bands are smeared by 0.1 eV, and their lifetimes, which would smooth peaks and dips, are left out.", "A reflectance is a flat surface's at normal incidence, and the colour is that of its mirror reflection in daylight. They and ε are means over polarisations. The film is free-standing and has that mean ε, and the sunlight is AM1.5G. The sphere is far smaller than the wavelength, and a value for a range is a mean over photon energy.", "The lowest plasmon is taken as the first energy at which ε₁ rises through zero with an ε₂ under 2, or under 5 if that zero is sharp. The strongest peak of energy loss can lie far higher."], "structure": {"cell": {"a": 3.575, "b": 10.675, "c": 8.702}, "sites": [["Sc", "8f", 0, 0.1359, 0.0395], ["Zr", "4c", 0, 0.4382, 0.25], ["Se", "4c", 0, 0.7312, 0.25]], "relaxed_in": "r²SCAN", "starting_structure": "a calculated one from the Alexandria database"}, "values": {"unscreened_plasma_energy_of_free_electrons_eV": 3.21, "least_unscreened_plasma_energy_over_polarisations_eV": 1.65, "polarisation_of_plasmon_and_onset": "along a", "lowest_plasmon_eV": 6.64, "interband_onset_eV": null, "reflectance_percent": {"450 nm": 47, "550 nm": 49, "633 nm": 49, "650 nm": 49}, "permittivity_at_633_nm": {"ε1": 4.5, "ε2": 17}, "interband_ε2": {"0.5 eV": 25, "0.75 eV": 23, "1 eV": 24, "1.25 eV": 21, "1.5 eV": 19, "2 eV": 17, "3 eV": 11, "5 eV": 6.9}, "colour_CIELAB": {"L*": 75, "a*": -1, "b*": 2, "C*": 2}, "sunlight_absorbed_by_an_opaque_piece_percent": 49, "daylight_through_a_10_nm_film_percent": 26, "width_of_hyperbolic_range_eV": 0.0, "absorption_of_a_small_sphere_in_water_um2_per_um3": {"400 to 700 nm": 17, "700 to 1350 nm": 6.1}, "mean_interband_ε2_from_800_to_2500_nm": 22}, "ground_state": {"method": "r²SCAN", "program": "dft", "energy_above_hull_meV_per_atom": 67, "magnetic_order": "none"}, "notes_on_the_results": {"notes": ["The free electrons' plasma energy is 3.21 eV (4.2 along a, 1.6 along b and 3.2 along c). The plasmon is given for light polarised along a, where the crystal conducts best. That polarisation's ε₁ first rises through zero at 1.20 eV, but with an ε₂ of 17 that is too damped to count as a plasmon. The lowest zero that is sharp, or has little loss, is the plasmon at 6.64 eV. By axis, the lowest plasmons are: 6.64 eV (a zero at 1.20 eV is too damped) along a, none under 8 eV (a zero at 0.38 eV is too damped) along b and none under 8 eV (a zero at 0.71 eV is too damped) along c.", "For light polarised along a, the ε₂ of the transitions between bands is already over 1 at 0.3 eV, the lowest energy that is looked at, so no onset is given. A clear window, in which it stays under 1 just above the plasmon, is looked for only where the plasmon lies under 5 eV.", "At 633 nm, depending on the polarisation, it reflects 48% along a, 50% along b and 48% along c, a contrast of 3 points by the unrounded values.", "The absorption of a small sphere of it in water has no strong, clear peak between 0.5 and 5 eV, but rises to 72 μm² per μm³ by 5 eV. The sphere's plasmon needs ε₁ near −3.5 and a small ε₂.", "From 3.60 eV to 4.50 eV, ε₁ is negative for one polarisation and positive for another, and that is the widest of several such stretches. But to count as hyperbolic it has to be larger in size than ε₂ in both, and no such range is 0.05 eV wide. Within that stretch it comes nearest at 3.96 eV, where ε is 5.6 + 8.1i along a, −1.9 + 9.3i along b and 0.69 + 10i along c."]}, "run_times": {"this_property": ["r²SCAN single point with independent-particle optics (8 atoms, 384 k-points, 130 bands, k·p interpolation between the k-points): 2.0 min on 4 vCPUs (AMD EPYC)."]}}